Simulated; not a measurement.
{"formula": "MnNi5", "space_group": "P-62m", "property": "plasma frequency and Fermi velocity", "method": {"name": "r²SCAN", "program": "The DFT code and BoltzTraP2 26.3.1", "known_error": "In our tests on 28 metals, its plasma frequencies missed the measured ones by 13% in the median and were mostly too high, most of all in the magnets Fe and FeSn, at 1.7 and 2.6 times the measured."}, "notes": ["BoltzTraP2 interpolated the bands from 576 irreducible k-points. The sums over the Fermi surface are at 300 K, without spin–orbit coupling. The plasma frequency is Drude's, unscreened. All electrons are taken to have one mean free path λ, which isn't calculated. Correlations that make electrons heavier are left out.", "These are the figures of the magnetic order that is given, and can change much with that order.", "The remaining notes are on the crystal's structure and ground state.", "r²SCAN can give a metal moments that are too large, or that the real one lacks, and can choose the wrong order."], "caution": "The crystal's structure or ground state is in some doubt; see the notes after the results.", "structure": {"cell": {"a": 4.34, "c": 4.039}, "sites": [["Mn", "1a", 0, 0, 0], ["Ni", "2c", "1/3", "2/3", 0], ["Ni", "3g", 0.3466, 0, 0.5]], "relaxed_in": "r²SCAN", "starting_structure": "a calculated one from the Alexandria database"}, "values": {"plasma_frequency_eV": 4.81, "rms_fermi_velocity_1e5_m_per_s": 3.37, "resistivity_times_mean_free_path_1e-16_ohm_m2": 10.9, "lowest_plasma_frequency_eV": 4.14, "highest_plasma_frequency_eV": 5.11, "resistivity_times_mean_free_path_along_best_axis_1e-16_ohm_m2": 10.1, "resistivity_times_mean_free_path_along_worst_axis_1e-16_ohm_m2": 12.8, "spin_polarisation_of_current_percent": 75}, "ground_state": {"method": "r²SCAN", "program": "dft", "energy_above_hull_meV_per_atom": 61, "magnetic_order": "ferromagnetic"}, "notes_on_the_results": {"notes": ["The plasma frequency is 5.11 eV in the ab plane and 4.14 along c, with a root mean square of 4.81.", "The resistivity times λ is 10.1 × 10⁻¹⁶ Ω m² in the ab plane and 12.8 along c, with a harmonic mean of 10.9.", "The mean plasma frequency is 4.49 eV for the majority spin and 1.71 eV for the minority spin, which add in squares. In these sums the two spins have 0.16 and 0.70 states per eV and atom, with root-mean-square velocities of 7.39 and 1.33 × 10⁵ m/s. With one relaxation time, the current's spin polarisation is 75%, in favour of the majority spin.", "The remaining notes are on the crystal's structure and ground state.", "Another structure of this formula, one from Alexandria in space group Cmmm, lies 55 meV per atom below the crystal."]}, "run_times": {"this_property": ["r²SCAN single point with band energies (6 atoms, 12×12×12 k-mesh, bands at 112 k-points, spin-polarised): 37 s on 4 vCPUs (AMD EPYC).", "r²SCAN single point with band energies, 5 runs (6 atoms, 12×12×12 k-mesh, spin-polarised): from 20 s (bands at 288 k-points) to 25 s (bands at 320 k-points) on 16 vCPUs (AMD EPYC), summing to 1.9 min.", "BoltzTraP2, band interpolation and Boltzmann transport, 3 runs (6 atoms): from 30 s (15 bands, 243 irreducible k-points) to 34 s (15 bands, 576 irreducible k-points) on 4 vCPUs (AMD EPYC), summing to 96 s.", "Together these used 39 vCPU-minutes."]}}